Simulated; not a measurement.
{"formula": "Sc12Ni5Sb", "space_group": "Immm", "property": "electric field gradients and quadrupole couplings", "method": {"name": "r²SCAN", "program": "our DFT code", "known_error": "In our tests on 74 crystals, none a known magnet or with a U, 83 quadrupole couplings lay typically 10% from the measured ones, but small ones can be far off, and in four salts with nearly degenerate d orbitals Fe's Mössbauer splittings were mostly 1.6 to 3 times too large."}, "notes": ["The gradients are for atoms at rest. Vzz is the tensor's principal value of largest size. A coupling is the size of eQVzz/h, for the isotope's tabulated quadrupole moment Q (Stone, IAEA, INDC(NDS)-0833, 2021). A site's number counts its element's sites in the structure's order.", "Spin–orbit coupling is left out, which can move the gradients at and beside Sb. In our tests it moved some heavy elements' by next to nothing, and Bi's in Bi₂Se₃ by over half.", "The gradients are those of the magnetic state, whose order, uneven filling of the orbitals or slight distortion can give a site a gradient or an asymmetry that the structure's symmetry forbids. Where it makes a site's atoms differ, the largest is given. An NQR line leaves out the hyperfine field of that order, which would split it.", "The remaining notes are on the crystal's structure and ground state.", "r²SCAN can give a metal moments that are too large, or that the real one lacks, and can choose the wrong order."], "caution": "Some of these results are doubtful; see the notes after them.", "values": {"sites": {"Sc1": {"Vzz_1e21_V_per_m2": -2.34, "asymmetry": 0.2, "isotope": "45Sc", "quadrupole_coupling_size_MHz": 12.4, "highest_NQR_line_MHz": 2.65}, "Sc2": {"Vzz_1e21_V_per_m2": 1.06, "asymmetry": 0.49, "isotope": "45Sc", "quadrupole_coupling_size_MHz": 5.66, "highest_NQR_line_MHz": 1.18}, "Sc3": {"Vzz_1e21_V_per_m2": -3.82, "asymmetry": 0.57, "isotope": "45Sc", "quadrupole_coupling_size_MHz": 20.3, "highest_NQR_line_MHz": 4.21}, "Ni1": {"Vzz_1e21_V_per_m2": -3.64, "asymmetry": 0.79, "isotope": "61Ni", "quadrupole_coupling_size_MHz": 14.2, "highest_NQR_line_MHz": 7.83}, "Ni2": {"Vzz_1e21_V_per_m2": 10.1, "asymmetry": 0.66, "isotope": "61Ni", "quadrupole_coupling_size_MHz": 39.5, "highest_NQR_line_MHz": 21.1}, "Ni3": {"Vzz_1e21_V_per_m2": -6.95, "asymmetry": 0.87, "isotope": "61Ni", "quadrupole_coupling_size_MHz": 27.2, "highest_NQR_line_MHz": 15.2}, "Sb": {"Vzz_1e21_V_per_m2": 5.42, "asymmetry": 0.13, "Vzz_axis": "along b", "isotope": "121Sb", "quadrupole_coupling_size_MHz": 71.2, "highest_NQR_line_MHz": 21.3}}}, "structure": {"cell": {"a": 8.71, "b": 8.829, "c": 9.23}, "sites": [["Sc", "8l", 0, 0.1985, 0.2144], ["Sc", "8m", 0.3011, 0, 0.321], ["Sc", "8n", 0.2887, 0.1799, 0], ["Ni", "2a", 0, 0, 0], ["Ni", "4g", 0, 0.3596, 0], ["Ni", "4j", 0.5, 0, 0.1303], ["Sb", "2c", 0.5, 0.5, 0]], "relaxed_in": "r²SCAN", "starting_structure": "a calculated one from the Alexandria database"}, "ground_state": {"method": "r²SCAN", "program": "our DFT code", "energy_above_hull_meV_per_atom": 0, "magnetic_order": "ferromagnetic", "kind_of_order_is_decided_in_this_method": false}, "notes_on_the_results": {"notes": ["By Löwdin's projections, Sb's p orbital along the axis of Vzz holds 1.39 electrons, and the two across it 1.40 each on average. These counts move charge from anions to cations, so they compare only between sites with like neighbours, and to about 0.03 electron. In our tests an imbalance of under 0.2 electron followed the gradient poorly.", "The gradient at Ni1, Ni2 and Ni3 is less sure than the known error says. In our repeats of gradients over 0.3 × 10²¹ V/m² that passed our other checks, our DFT code's and VASP's sizes differed by over a quarter at 17 of 48 sites of Ni and 12 of 44 of Ir, against 4% of all others.", "At Sc1, Sc2, Sc3, Ni1, Ni2 and Ni3, a coarser mesh of k-points may change the gradient by up to a quarter, or by 0.04 × 10²¹ V/m² where it is small.", "Where the asymmetry is near 1, Vzz's sign and axis say little.", "The remaining notes are on the crystal's structure and ground state.", "The magnetic order is undecided, since the lowest states are too close to rank with confidence."]}, "run_times": {"this_property": ["Our DFT code, r²SCAN single point with electric field gradients, 2 runs (18 atoms, spin-polarised): 82 s (256 k-points) and 2.4 min (500 k-points) on 16 vCPUs.", "Our DFT code, r²SCAN single point (18 atoms, 256 k-points, spin-polarised): 1.9 min on 16 vCPUs (AMD EPYC).", "Together these used 89 vCPU-minutes."]}}